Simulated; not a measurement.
{"material": "amorphous Zr₃₆Cu₂₉Y₂₄B₁₁", "family": "amorphous metals", "design": {"base": "Zr", "second": "Y", "second_percent": 24, "third": "Cu", "third_percent": 29, "fourth": "B", "fourth_percent": 11}, "nominal_atomic_percent": {"B": 11.0, "Cu": 29.0, "Y": 24.0, "Zr": 36.0}, "method": "One cell of this glass, which learned potentials quenched from the melt and DFT then relaxed. One cell's values scatter about the glass's. So fast a quench leaves more disorder than a real glass has, and the composition may really crystallise or unmix. VASP then calculated the cells in r²SCAN at one k-point, without spin. A cell counts as relaxed if no force is over 0.15 eV/Å. For the moduli, our DFT code relaxed the atoms of this cell further, to a tolerance of 0.01 eV/Å, in r²SCAN at one k-point, at VASP's volume and with spin treated as in VASP. Atoms moved by up to 0.23 Å, so the moduli are of a slightly different structure from the other values'. Our DFT code then relaxed the atoms again under each of six strains, at ±1%. A cell gives no moduli if an atom then moves by over 0.15 Å. One k-point is coarse for a metal, so a finer mesh could move the moduli either way. The moduli are Voigt's averages, an upper bound. Neighbours are counted within the mean of their solid-angle shells (but within 0.4 Å of the sum of their covalent radii for a pair of B or P with B, Si, P or Ge), and their means are over the atoms. The mean bond length averages each kind of bond's median. The formation energy is from the elements' crystals and molecules, whose runs had their own cutoff and k-meshes, with no correction.", "check_against_measurements": {"summary": "Against measurements on amorphous metals, this method's mean error, and its root-mean-square error in a change, were: density 3% high and 9% (31 cases); Young's modulus 9% low and 17% (58 cases, and 2 with no value). Over amorphous materials of all sorts, they were 1% high and 2% for 50 bond lengths, and 1% high and 13% for 53 coordination numbers. No formation energy or thermal conductivity was compared. Magnetisations were compared almost only for alloys rich in Fe, Co and Ni. The spins start parallel, so a dilute alloy can keep a moment here and really be no ferromagnet, as Co₄₅Y₅₅ did, with 0.12 T. Moduli for which DFT relaxed the atoms under strain, as here, weren't compared with measurements. In those that were, a learned potential proposed how the atoms shift, which relaxes them less fully, and so gives stiffer values. So this record's method is probably further below measured moduli, on average, than that comparison shows.", "properties": {"density": {"bar": "missed, with an error in a change of 9%, against a bar of 5.5% and 80% for predicting no change", "least_change_taken_as_resolved": "10%"}, "Young's modulus": {"bar": "unchecked", "least_change_taken_as_resolved": "22%"}}}, "atoms_in_the_cell": {"B": 11, "Cu": 29, "Y": 24, "Zr": 36}, "density_g_per_cm3": 6.087, "youngs_modulus_gpa": 51.197, "mean_coordination": 11.74, "mean_bond_length_angstrom": 3.033, "formation_energy_ev_per_atom": -0.081, "bulk_modulus_gpa": 77.793, "shear_modulus_gpa": 18.412, "failures": [], "structure_from_the_learned_potential": {"cubic_cell_side_angstrom": 12.659, "positions_angstrom": {"B": [[0.185, 5.676, 1.691], [1.22, 9.303, 4.108], [3.08, 4.255, 2.274], [7.107, 2.935, 5.388], [5.967, 1.263, 2.9], [12.481, 8.41, 3.987], [1.819, 5.428, 2.429], [4.121, 9.253, 1.6], [9.962, 6.108, 4.013], [5.57, 5.493, 9.016], [7.165, 4.467, 4.702]], "Cu": [[3.014, 7.867, 4.596], [2.555, 0.591, 10.063], [3.055, 2.422, 11.858], [4.782, 9.101, 3.509], [11.294, 2.066, 11.504], [7.691, 12.4, 3.161], [10.208, 12.358, 3.079], [9.674, 10.224, 4.085], [2.232, 9.402, 7.936], [7.05, 11.527, 12.58], [10.515, 7.103, 10.588], [5.009, 0.378, 9.078], [4.49, 11.335, 4.675], [6.596, 4.848, 0.487], [3.133, 10.875, 0.459], [12.576, 5.46, 10.005], [3.982, 11.944, 6.983], [2.246, 10.418, 5.628], [8.282, 6.487, 5.439], [0.404, 1.544, 7.458], [8.488, 8.057, 3.413], [8.705, 0.366, 0.952], [12.635, 0.366, 9.865], [10.457, 9.124, 12.209], [0.545, 0.399, 2.843], [5.291, 9.86, 12.306], [4.38, 3.856, 0.673], [11.41, 12.205, 7.767], [9.151, 12.102, 8.737]], "Y": [[1.268, 10.505, 11.059], [10.564, 2.143, 8.769], [5.392, 3.177, 10.508], [9.427, 4.131, 5.878], [1.122, 0.565, 0.028], [0.679, 4.499, 7.317], [2.854, 4.869, 4.829], [7.952, 9.509, 10.78], [2.061, 5.227, 12.472], [10.528, 11.92, 11.495], [7.653, 0.7, 10.64], [12.154, 10.403, 1.846], [3.335, 2.189, 7.798], [2.364, 0.908, 4.933], [6.934, 7.446, 7.853], [5.571, 6.658, 11.287], [12.187, 11.029, 5.221], [10.75, 6.428, 7.985], [9.075, 0.178, 5.737], [8.232, 4.756, 9.75], [9.171, 9.832, 7.273], [11.875, 2.09, 4.794], [4.389, 10.026, 9.594], [11.738, 9.482, 9.015]], "Zr": [[6.386, 1.842, 0.721], [7.912, 5.56, 2.708], [10.493, 8.026, 5.229], [4.597, 9.336, 6.38], [5.704, 6.719, 4.782], [5.487, 11.503, 2.066], [0.869, 7.937, 6.219], [1.489, 11.879, 7.968], [8.245, 2.361, 3.249], [4.508, 0.022, 11.75], [12.502, 5.785, 4.213], [0.924, 2.893, 10.188], [6.509, 8.35, 1.47], [4.24, 6.42, 2.037], [6.624, 11.52, 7.624], [8.815, 10.23, 1.532], [2.555, 10.869, 2.955], [3.193, 4.989, 9.442], [1.582, 7.487, 9.578], [3.901, 6.702, 7.488], [0.893, 3.253, 2.158], [11.421, 4.737, 12.293], [1.501, 7.825, 2.212], [3.108, 8.29, 12.294], [5.379, 3.615, 3.386], [11.003, 1.568, 1.481], [7.084, 10.047, 4.658], [10.924, 7.387, 2.168], [5.803, 0.91, 5.221], [5.851, 4.363, 6.873], [7.23, 1.946, 7.727], [10.629, 4.276, 2.56], [3.652, 1.467, 1.919], [8.844, 3.384, 0.117], [12.582, 7.668, 12.181], [8.829, 6.706, 12.558]]}}, "structure_relaxed_by_dft": {"cubic_cell_side_angstrom": 12.626, "positions_angstrom": {"B": [[0.169, 5.687, 1.67], [1.244, 9.251, 4.163], [3.095, 4.36, 2.308], [7.12, 2.959, 5.35], [5.854, 1.298, 2.906], [12.446, 8.369, 4.009], [1.819, 5.506, 2.344], [4.102, 9.201, 1.668], [9.946, 6.102, 3.906], [5.591, 5.373, 8.983], [7.121, 4.5, 4.666]], "Cu": [[3.036, 7.956, 4.587], [2.617, 0.519, 10.074], [3.071, 2.375, 11.914], [4.883, 9.059, 3.534], [11.34, 2.047, 11.445], [7.61, 12.45, 3.198], [10.148, 12.357, 3.107], [9.895, 10.078, 4.058], [2.142, 9.346, 7.978], [7.044, 11.588, 12.618], [9.413, 7.722, 10.122], [5.019, 0.339, 9.094], [4.62, 11.249, 4.733], [6.549, 4.819, 0.445], [3.075, 10.865, 0.568], [0.175, 5.246, 9.983], [4.007, 11.869, 6.982], [2.319, 10.33, 5.694], [8.235, 6.504, 5.353], [0.376, 1.46, 7.302], [8.574, 7.98, 3.305], [8.706, 0.417, 1.008], [12.591, 0.305, 9.864], [10.029, 9.112, 12.304], [0.702, 0.433, 2.81], [5.223, 9.845, 12.327], [4.355, 3.864, 0.701], [11.378, 12.115, 7.79], [9.146, 12.054, 8.724]], "Y": [[1.198, 10.433, 11.129], [10.597, 2.171, 8.719], [5.312, 3.103, 10.494], [9.461, 4.225, 5.861], [1.088, 0.559, 12.62], [0.678, 4.39, 7.225], [2.865, 4.961, 4.841], [7.644, 9.724, 10.706], [2.059, 5.249, 12.371], [10.489, 11.872, 11.519], [7.643, 0.76, 10.558], [12.12, 10.481, 1.84], [3.397, 2.152, 7.756], [2.424, 0.936, 4.939], [7.07, 7.264, 7.931], [5.505, 6.617, 11.198], [12.233, 11.032, 5.24], [10.821, 6.36, 8.292], [9.107, 0.118, 5.739], [8.139, 4.621, 9.739], [9.104, 9.675, 7.307], [11.868, 2.086, 4.694], [4.271, 9.98, 9.56], [11.767, 9.486, 8.879]], "Zr": [[6.358, 1.766, 0.703], [7.876, 5.519, 2.642], [10.471, 7.894, 5.305], [4.77, 9.291, 6.431], [5.724, 6.729, 4.773], [5.484, 11.471, 2.112], [0.89, 7.857, 6.197], [1.538, 11.874, 7.985], [8.245, 2.368, 3.252], [4.524, 12.535, 11.741], [12.461, 5.778, 4.166], [1.072, 2.746, 10.127], [6.574, 8.323, 1.44], [4.181, 6.53, 2.053], [6.677, 11.583, 7.615], [8.725, 10.349, 1.674], [2.631, 10.789, 3.067], [3.151, 4.905, 9.334], [1.548, 7.458, 9.676], [4.018, 6.722, 7.577], [0.967, 3.295, 2.089], [11.416, 4.66, 12.145], [1.423, 7.902, 2.148], [3.1, 8.284, 12.3], [5.318, 3.633, 3.338], [10.981, 1.595, 1.465], [7.229, 9.946, 4.581], [10.932, 7.441, 2.119], [5.788, 0.93, 5.226], [5.771, 4.305, 6.751], [7.259, 2.011, 7.635], [10.635, 4.287, 2.445], [3.626, 1.373, 1.912], [8.796, 3.34, 0.146], [12.112, 7.66, 11.953], [8.903, 6.545, 12.491]]}}, "run_times": ["tight r²SCAN relaxation in our DFT code, 6 runs (100 atoms): 48 to 170 s each on 16 vCPUs (AMD EPYC, Intel Xeon).", "r²SCAN relaxations in our DFT code at a strain of each sign, 21 runs (100 atoms): 81 to 210 s each on 16 vCPUs (AMD EPYC, Intel Xeon)."]}